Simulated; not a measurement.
{"formula": "CsPdNpSe3", "space_group": "Cmcm", "property": "Mössbauer parameters", "of": {"nucleus": "237Np"}, "method": {"name": "r²SCAN+rVV10", "program": "dft", "known_error": "In our tests its isomer shifts missed 6 measured ones by 6 mm/s on average, of a range of 92."}, "notes": ["The parameters are for atoms at rest. They are calculated with harder PAW data than usual. Velocities are for the γ ray of 59.54 keV. The coupling is eQVzz, for the ground level's tabulated quadrupole moment Q of +3886 mb (Stone, IAEA, INDC(NDS)-0833, 2021).", "The isomer shift is against NpAl₂, from the density at the nucleus by a straight line that is fitted to the measured shifts of 6 sites. So few sites, of which only one is in a metal, make the known error itself unsure. The one of Np(VI) was missed by 16 mm/s when it was left out of the fit. We haven't compared this nucleus's calculated couplings with measured ones.", "Spin–orbit coupling is left out, which can move the gradients at and beside Np. In our tests it moved some heavy elements' by next to nothing, and Bi's in Bi₂Se₃ by over half.", "The gradients are those of the magnetic state, whose order, uneven filling of the orbitals or slight distortion can give a site a gradient or an asymmetry that the structure's symmetry forbids.", "The remaining notes are on the crystal's structure and ground state.", "A partly filled 5f shell has several states in r²SCAN, and a calculation can end in one that is up to 0.1 eV per atom above the lowest, with another gap and another ranking of the magnetic orders.", "The ground state's moments on neptunium are the spins alone, without the orbital moments that spin–orbit coupling brings. The real moments on neptunium, and their order, may be quite different, or they may vanish.", "r²SCAN puts the filled 5f levels of neptunium too high and the empty ones too low, which can close a gap, and then makes its magnetic order unreliable.", "r²SCAN+rVV10 can give a metal moments that are too large, or that the real one lacks, and can choose the wrong order."], "caution": "The crystal's structure or ground state is in some doubt; see the notes after the results.", "structure": {"cell": {"a": 4.065, "b": 15.798, "c": 10.707}, "sites": [["Cs", "4c", 0, 0.2573, 0.25], ["Pd", "4c", 0, 0.5399, 0.25], ["Np", "4a", 0, 0, 0], ["Se", "4c", 0, 0.9459, 0.25], ["Se", "8f", 0, 0.3776, 0.5473]], "relaxed_in": "r²SCAN+rVV10", "starting_structure": "a calculated one from the Alexandria database"}, "values": {"sites": {"Np": {"isomer_shift_mm_per_s": 3, "quadrupole_coupling_mm_per_s": null}}}, "ground_state": {"method": "r²SCAN+rVV10", "program": "dft", "energy_above_hull_meV_per_atom": 36, "magnetic_order": "ferrimagnetic", "kind_of_order_is_decided_in_this_method": false}, "notes_on_the_results": {"notes": ["At Np the calculation gives a quadrupole coupling eQVzz of +7.44 mm/s, from Vzz = +3.80 at 82° to its shortest bond (to Se) and η = 0.07 (a coarser mesh of k-points changes it by 0.56 mm/s), with Vzz in 10²¹ V/m².", "No quadrupole coupling is given as a value, since the f shell may be partly filled, and this calculation can't be relied on for which of its orbitals are filled.", "No hyperfine field is given, since at Np it usually comes mostly from the 5f electrons' orbital moment, which needs spin–orbit coupling.", "The remaining notes are on the crystal's structure and ground state.", "The magnetic order is undecided, since the lowest states are too close to rank with confidence.", "The magnetic order is in doubt, since the runs that ranked the orders may have filled the orbitals differently."]}, "run_times": {"this_property": ["r²SCAN+rVV10 single point with electric field gradients, 2 runs (12 atoms, spin-polarised, 800 eV cutoff): 8.0 min (288 k-points) and 20 min (640 k-points) on 16 vCPUs (Intel Xeon)."]}}